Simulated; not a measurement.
{"formula": "CoGa2TeO6", "space_group": "C2/c", "property": "effective masses", "method": {"name": "r²SCAN+U without spin–orbit coupling or phonons, as the bare bands' conductivity masses, averaged over each edge's carriers at 300 K", "program": "The DFT code and BoltzTraP2 26.3.1"}, "notes": ["A carrier's mass is the harmonic mean over directions.", "The distance to the next band is the least at one k-point, among the states within 0.1 eV of the edge.", "The masses are averaged over magnetic domains.", "Spin–orbit coupling on its heavy atoms can change the masses markedly.", "The moments are held in their order, which a real crystal may have lost at 300 K. Another order, even of nearly the same energy, can halve or double a heavy mass.", "These masses can depend strongly on the U, and with the same U two codes differed by a quarter in one of our tests. Real carriers in such a crystal may hop as small polarons, which are left out.", "The remaining notes are on the crystal's structure and ground state.", "In our tests on oxides, the gap in r²SCAN with a U missed measured ones by 0.5 eV on average, and was about as often too wide as too narrow.", "r²SCAN+U can choose the wrong magnetic order, or give one to a crystal that really has none."], "caution": "Some of these results are doubtful; see the notes after them.", "values": {"electron_mass_mₑ": 2.3, "electron_masses_by_direction_mₑ": {"at 20° from c": 1.2, "at 20° from the normal to the bc plane": 2.7, "along b": 8.3}, "electron_density_of_states_mass_mₑ": 3.2, "effective_density_of_conduction_states_at_300_K_per_cm3": 1.5e+20, "distance_to_the_next_conduction_band_of_its_spin_eV": 0.03, "hole_mass_mₑ": 7.2, "hole_masses_by_direction_mₑ": {"at 4° from c": 4.5, "at 4° from the normal to the bc plane": 7.4, "along b": 17}, "hole_density_of_states_mass_mₑ": 8.0, "effective_density_of_valence_states_at_300_K_per_cm3": 5.7e+20, "distance_to_the_next_valence_band_of_its_spin_eV": 0.0}, "structure": {"cell": {"a": 10.338, "b": 8.643, "c": 5.548, "beta": 103.12}, "sites": [["Co", "4e", 0, 0.0939, 0.25], ["Ga", "8f", 0.2115, 0.4024, 0.2643], ["Te", "4e", 0, 0.7185, 0.25], ["O", "8f", 0.1001, 0.1083, 0.6425], ["O", "8f", 0.1172, 0.2366, 0.1029], ["O", "8f", 0.1647, 0.4312, 0.558]], "relaxed_in": "r²SCAN+U (U = 2.3 eV on Co)", "starting_structure": "a calculated one from the Alexandria database"}, "ground_state": {"method": "r²SCAN+U", "program": "dft", "energy_above_hull_meV_per_atom": 59, "magnetic_order": "antiferromagnetic"}, "notes_on_the_results": {"notes": ["The magnetic cell is twice as large as the crystal's primitive cell. That folds the bands, so the next band can be the same one, brought from another wavevector."], "on_the_method": {"known_error": "We have no test on magnets or on bands as narrow as its holes', whose masses depend strongly on the functional and the U, and whose real carriers often hop as small polarons."}}, "run_times": {"this_property": ["r²SCAN+U single point with band energies, 5 runs (40 atoms, 90 k-points, spin-polarised): from 67 s (bands at 61 k-points) to 4.7 min (bands at 320 k-points) on 16 vCPUs (AMD EPYC), summing to 16 min.", "BoltzTraP2, band interpolation and Boltzmann transport (40 atoms, 20 bands, 578 irreducible k-points): 9 s on 4 vCPUs (AMD EPYC).", "Together these used 4.2 vCPU-hours."]}}